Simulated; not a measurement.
{"formula": "CaYGa3O7", "space_group": "Cmm2", "property": "dielectric response", "method": {"name": "r²SCAN perturbation theory, at 0 K", "program": "dft", "known_error": "In our tests against measurements, in r²SCAN, electronic permittivities of main-group and closed-shell compounds were typically 4% too high (65 crystals)."}, "notes": ["The indices and the reflectance, at normal incidence, hold well below the gap and above the vibrations, and the polarisability is by Clausius and Mossotti's relation. A single permittivity is a mean over directions, and the single index and the reflectance follow from the mean electronic permittivity. The principal indices are listed lowest first, and the birefringence is their spread.", "Tensors have x along a and y in the plane of a and b, and a Born tensor is that of the atom at its site's listed position, with a row for each direction of the field. An element's sites are numbered in the structure's order.", "The listed frequencies are harmonic, at Γ and transverse, with each degenerate set given once, and a negative one is imaginary. Stability away from Γ wasn't calculated.", "The remaining notes are on the crystal's structure and ground state.", "The gap in r²SCAN is typically 20 to 30% too narrow, by our tests."], "structure": {"cell": {"a": 11.045, "b": 11.114, "c": 5.171}, "sites": [["Ca", "4e", 0, 0.1597, 0], ["Y", "4d", 0.34, 0, 0.0342], ["Ga", "4c", 0.25, 0.25, 0.5185], ["Ga", "4d", 0.1468, 0, 0.4797], ["Ga", "4e", 0, 0.3559, 0.5549], ["O", "2a", 0, 0, 0.3177], ["O", "2b", 0, 0.5, 0.7343], ["O", "4d", 0.1522, 0, 0.8262], ["O", "4e", 0, 0.3708, 0.2077], ["O", "8f", 0.1248, 0.2853, 0.734], ["O", "8f", 0.2253, 0.1222, 0.3011]], "relaxed_in": "r²SCAN", "starting_structure": "a calculated one from the Materials Project"}, "values": {"static_permittivity": null, "electronic_permittivity": 3.41, "ionic_permittivity": null, "refractive_index": 1.85, "principal_refractive_indices": [1.825, 1.854, 1.858], "birefringence": 0.033, "reflectance_below_the_gap": 0.088, "electronic_polarisability_Å3_per_formula_unit": 16.9, "static_permittivity_tensor": null, "electronic_permittivity_tensor": [[3.45, 0, 0], [0, 3.33, 0], [0, 0, 3.44]], "born_charges_e": [{"site": "Ca", "mean": 2.49, "tensor": [[2.36, 0, 0], [0, 2.71, -0.22], [0, -0.22, 2.41]]}, {"site": "Y", "mean": 3.78, "tensor": [[4.29, 0, -0.21], [0, 3.17, 0], [-0.01, 0, 3.87]]}, {"site": "Ga1", "mean": 2.7, "tensor": [[2.72, -0.2, 0], [-0.24, 3.07, 0], [0, 0, 2.3]]}, {"site": "Ga2", "mean": 2.55, "tensor": [[2.63, 0, 0.09], [0, 2.42, 0], [-0.04, 0, 2.59]]}, {"site": "Ga3", "mean": 2.52, "tensor": [[2.6, 0, 0], [0, 2.34, -0.17], [0, 0.07, 2.63]]}, {"site": "O1", "mean": -2.04, "tensor": [[-2.66, 0, 0], [0, -1.56, 0], [0, 0, -1.89]]}, {"site": "O2", "mean": -2.16, "tensor": [[-1.9, 0, 0], [0, -2.29, 0], [0, 0, -2.3]]}, {"site": "O3", "mean": -2.02, "tensor": [[-2.21, 0, -0.22], [0, -1.57, 0], [-0.34, 0, -2.27]]}, {"site": "O4", "mean": -2.01, "tensor": [[-1.97, 0, 0], [0, -1.83, 0.21], [0, 0.28, -2.21]]}, {"site": "O5", "mean": -1.93, "tensor": [[-2.24, 0.25, 0.18], [0.25, -1.84, 0.07], [0.23, -0.04, -1.73]]}, {"site": "O6", "mean": -2.03, "tensor": [[-1.83, -0.05, 0.27], [-0.03, -2.36, -0.37], [0.27, -0.38, -1.89]]}], "infrared_active_frequencies_cm-1": [25, 78, 100, 107, 108, 127, 129, 131, 147, 150, 156, 162, 167, 181, 195, 204, 210, 221, 224, 226, 232, 236, 246, 247, 252, 259, 267, 268, 282, 309, 314, 326, 345, 393, 419, 426, 498, 507, 524, 533, 548, 553, 560, 572, 638, 658, 671, 672, 677, 684, 691, 707, 761, 790, 797, 807], "permittivity_that_each_adds": null, "other_optical_frequencies_cm-1": [-72, 35, 144, 161, 178, 220, 237, 304, 314, 531, 540, 690, 763], "highest_polar_longitudinal_frequency_cm-1": 819}, "ground_state": {"method": "r²SCAN", "program": "dft", "energy_above_hull_meV_per_atom": 57, "magnetic_order": "none"}, "notes_on_the_results": {"notes": ["The static permittivity is too unsure to count as a result. A vibration at Γ is imaginary, at 72i cm⁻¹, so in r²SCAN the crystal would distort, unless zero-point motion or heat holds it. The ions' response holds only at a minimum. Moving the atoms along the vibration at 72i cm⁻¹ would lower the space group to P2. As calculated, the static permittivity would be 17.7 along a, 17.4 along b and 8.74 along c, with a mean of 14.6.", "The lowest optical vibration's kinetic energy is 48% O, 27% Y and 25% Ca, and the highest one's 92% O.", "By site, the lowest vibration's kinetic energy is 27% Y, 25% Ca, 25% O5 and 18% O6."]}, "run_times": {"this_property": ["r²SCAN DFPT Γ-point phonons, permittivity and Born charges with their ground state (24 atoms, 24 k-points, further k-points of its own for the field's response): 2.4 min on 16 vCPUs (Intel Xeon)."]}}